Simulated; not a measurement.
{"formula": "NaHf2(AsO4)3", "space_group": "R-3c", "property": "point defect", "of": {"defect": "O vacancy", "site": ["O", "36f", 0.0111, 0.1923, 0.1902]}, "method": {"name": "HSE06 supercell at one k-point, with the atoms held where r²SCAN left them after a search in PBEsol, and corrected for its size", "program": "VASP 6.6.1, with our DFT code for the band gap and the permittivities, and pydefect 0.10.1 for the correction", "known_error": "Seven anion vacancies' levels were 0.5 eV from measured ones on average."}, "notes": ["Charges from +2 to 0 were calculated, in a supercell of 108 atoms whose images lie 9.3 Å apart. There, at one mean-value k-point, away from Γ, VASP relaxed nine defect structures with PBEsol, and then, with r²SCAN, the best at each charge that the defect held. A relaxation stops, often at its first step in the second functional, once it is predicted to gain under 4 meV more in the first or 8 meV in the second, and that gain is counted. One that runs out of steps may have up to 50 meV left. The size correction (after Kumagai and Oba) uses a static permittivity of 8.4 to 9.5 by axis. Of two sites it is on the one that is lowest at a charge of +2, by 0.40 eV in PBEsol. Its other charges were started only there, and on another site its levels may differ.", "VASP then ran HSE06 on three of the defect's structures and on the perfect cell, with the atoms held. Those are the states that were stable in r²SCAN or might become so, and the hybrid hasn't tested any other charge. The valence-band top is the perfect cell's highest level, moved by r²SCAN's step from its k-point to the true top, and the gap of 6.2 eV is HSE06's by our DFT code. These values leave out spin–orbit coupling, which hardly changes the ground state's gap.", "Only the nearest neighbours are listed, so longer bonds may be left out.", "The remaining notes are on the crystal's structure and ground state.", "The gap in r²SCAN is typically 20 to 30% too narrow, by our tests."], "caution": "Some of these results are doubtful; see the notes after them.", "structure": {"cell": {"a": 9.168, "c": 22.932}, "sites": [["Na", "6b", 0, 0, 0], ["Hf", "12c", 0, 0, 0.1426], ["As", "18e", 0.2909, 0, 0.25], ["O", "36f", 0.0111, 0.1923, 0.1902], ["O", "36f", 0.0227, 0.1838, 0.9166]], "relaxed_in": "r²SCAN", "starting_structure": "a calculated one from the Materials Cloud three-dimensional crystals database, as copied in the data set Massive Atomic Diversity"}, "values": {"host_band_gap_eV": 6.2, "stable_charges": [2, 0], "further_charges_may_be_stable": true, "transition_levels": [{"charges": "+2/0", "above_valence_band_eV": 1.99, "below_conduction_band_eV": 4.2}]}, "ground_state": {"method": "r²SCAN", "program": "our DFT code", "energy_above_hull_meV_per_atom": 0, "magnetic_order": "none"}, "notes_on_the_results": {"notes": ["As the Fermi level rises through the gap, the defect's charge goes from +2 to 0. (+2/0) lies 1.99 eV above the valence-band top and 4.20 eV below the conduction-band bottom. It takes more than one electron at once (negative U), and there the charge +1 lies 0.37 eV higher. No negative state was found to be stable in the gap.", "Counting from the valence-band top, the study from r²SCAN's energies, in the same gap, has (+2/0) at 1.88 eV.", "At a charge of +2, one As atom nearby moves 1.2 Å away from the site, and then has 4 O at 1.65 to 1.88 Å. At a charge of 0, its nearest As (at first 1.67 Å away) moves about 0.4 Å inwards, and its nearest Hf (at first 2.03 Å away) moves about 0.2 Å outwards.", "At a charge of +1, HSE06 leaves a force of 0.7 eV/Å, net of any in the perfect cell, on an atom of a localised state that misses being stable by 0.37 eV, so that state might gain up to some tenths of an eV by relaxing.", "No run was made at a negative charge, since the search stops where PBEsol shows no level of the defect's own for more electrons, so such a state isn't ruled out.", "HSE06 often makes so wide a gap too narrow, by a few tenths of an eV or, in the widest, by over 2 eV, so levels may lie further from one edge or both than is given, and one just inside the true gap may be missed."]}, "run_times": {"this_property": ["Our DFT code, HSE06 single point (36 atoms, 2×2×2 k-mesh): 71 s on 16 vCPUs (AMD EPYC).", "Our DFT code, r²SCAN single point with band energies (36 atoms, 50 k-points, bands at 4 k-points): 10 s on 16 vCPUs (AMD EPYC).", "Our DFT code, r²SCAN DFPT Γ-point phonons, permittivity and Born charges with their ground state (36 atoms, 16 k-points, further k-points of its own for the field's response): 96 s on 16 vCPUs (AMD EPYC).", "pydefect, finite-size charge corrections, 9 runs: 2 to 3 s each on 4 vCPUs, summing to 21 s.", "Its runs, timed or not, include those on the perfect crystal, and the semilocal search for the defect's structures."]}}